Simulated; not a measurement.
{"formula": "MnPd5Al", "space_group": "P4/mmm", "property": "magnetocrystalline anisotropy and orbital moments", "method": {"name": "r²SCAN with spin–orbit coupling, in the projected form, by second variation, summed by tetrahedra", "program": "dft", "known_error": "On 20 ferromagnetic metals in our tests, given their measured structures and orders, it had the measured easy direction for 16 and the anisotropy constant within a factor of two for 10, but another order can reverse its sign. r²SCAN has no unique form for spins that can tilt. On 60 random magnets with small cells, in the DFT code but with smearing, older PAW data and coarser k-meshes, the spin–orbit part in its multicollinear form, which we trust less, differed from the projected form's by a median of 21%, and had the other sign for 6. In the projected form, second variation came within 10% of self-consistent runs for 56 of the 58 of those that had both."}, "notes": ["The anisotropy is for 0 K, and includes the dipolar energy. We haven't tested the orbital moments against measurements.", "An element's sites are numbered as they come in the structure.", "The remaining notes are on the crystal's structure and ground state.", "r²SCAN can give a metal moments that are too large, or that the real one lacks, and can choose the wrong order."], "structure": {"cell": {"a": 3.99, "c": 6.785}, "sites": [["Mn", "1a", 0, 0, 0], ["Pd", "1c", 0.5, 0.5, 0], ["Pd", "4i", 0, 0.5, 0.2819], ["Al", "1d", 0.5, 0.5, 0.5]], "relaxed_in": "r²SCAN", "starting_structure": "a calculated one from the Alexandria database"}, "values": {"anisotropy_constant_MJ_per_m3": -0.11, "anisotropy_energy_meV_per_magnetic_atom": -0.075, "easy_plane_at_right_angles_to": "c", "direction_is_clear_of_the_k_point_error": true, "orbital_moments_μB": {"spins along c": {"Mn": 0.017, "Pd1": 0.006}, "spins along a": {"Mn": 0.016, "Pd1": 0.007}}}, "ground_state": {"method": "r²SCAN", "program": "dft", "energy_above_hull_meV_per_atom": 88, "magnetic_order": "antiferromagnetic"}, "notes_on_the_results": {"notes": ["In the calculated order, spins are parallel out to 5.64 Å, and opposed in all of the Mn–Mn pairs at 6.78 Å and in all at 7.87 Å. The real crystal's pattern can be another.", "Spin–orbit coupling is added to the collinear state by second variation. In r²SCAN the spin moments within atomic spheres are Mn ±4.18, Pd1 ±0.11, Pd2 ±0.05 μB.", "The spins lie in the plane at right angles to c. Along c they cost 0.075 meV per magnetic atom more, so K = −0.112 MJ/m³, to within about 0.012 from the k-points and how they are summed.", "In meV per magnetic atom, the energy along a less that along c is made of +0.036 from spin–orbit coupling in second variation with smearing, +0.002 from removing the smearing and −0.113 from the dipolar fields between the atoms (without a sample's shape). Half the change in each element's spin–orbit energy is Mn +0.044, Pd −0.010, Al +0.001. That splits what two elements cause together equally between them, and would add up to the first part if second order were exact.", "Orbital moments are means over a site's atoms, projected on orthogonalised (Löwdin) atomic orbitals, in second variation, and positive where parallel to the atom's spin.", "The dipolar part is summed over the spin density of the run without spin–orbit coupling. It leaves out each atom's field on itself, taking an atom to be all the points that lie nearest to it. With touching spheres as the atoms, it would be −0.114 meV per magnetic atom, in place of −0.113.", "In its projected form, r²SCAN sees the spin density only along the direction that is being tested, so a tilt of the spins away from that direction has no exchange field.", "The finest k-mesh has 1,600 points. The directions' energies are summed on it by tetrahedra, which have no smearing but converge more slowly with the k-mesh. The density, the spin and orbital moments and the elements' shares have a Gaussian smearing of 0.1 eV. The PAW data and the cutoff, of 528 eV, are the defaults of the DFT code."]}, "run_times": {"this_property": ["r²SCAN single point (14 atoms, 200 k-points, spin-polarised): 45 s on 4 vCPUs (Intel Xeon).", "NumPy and SciPy, dipolar sum over the spin density: 17 s on 4 vCPUs (Intel Xeon).", "r²SCAN single point with force-theorem magnetic anisotropy, continued from the converged state (14 atoms, 200 k-points, 1,600-point k-mesh for the non-self-consistent bands, spin-polarised): 19 min on 4 vCPUs (Intel Xeon).", "Together these used 81 vCPU-minutes."]}}